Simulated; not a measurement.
{"property": "adsorption energy", "adsorbate": "ZnEt2", "adsorbate_name": "diethylzinc", "adsorbate_formula": "C4H10Zn", "surface": "a free sheet of graphene", "series": ["Adsorption of ZnEt2 on layered materials, changing the material"], "definition": "The energy of the slab with one adsorbate, less those of the relaxed clean slab and the free adsorbate, so that a negative one means binding. It has no zero-point, thermal or spin–orbit term.", "method": "Plane-wave PAW DFT, with a dipole correction and Gaussian smearing of 0.2 eV, extrapolated to none. r²SCAN+rVV10 relaxed the slabs at a cutoff of 570 eV with a shifted 3×3 mesh. rev-vdW-DF2 and RPBE-D3 are self-consistent single points on those structures, at 510 eV. D3 is the dftd3 library's, with zero damping for RPBE. The free adsorbate is in a box, at Γ with 0.01 eV of smearing, relaxed from a conformer that the learned potential OrbMol chose. The DFT code's cutoffs are the middle of a smooth edge, and its single points have its search for lower electronic states. The slab's runs have no spin.", "slab": "The sheet has the bulk crystal's lattice, and one atom is held so that it can't drift. Its cell has 50 C, and one adsorbate on one side, which is 0.77 per nm².", "search": "The learned potential PET-MAD with D3 and another learned potential proposed poses from 240 starts and 48 further moves. DFT took a few steps in 10 trials, and went on to relax 3. The search was for the whole molecule, and didn't look for its reactions, whose products may lie much lower. Starts were put in contact, so a barrier may lie between the gas and a structure here.", "known_errors": "Against 9 measured energies of hydrocarbons, N₂ and CO on graphite or graphene, r²SCAN+rVV10 passed our check. It missed them by 0.01 eV on average (3% of their mean), and changes between like cases by 0.02 eV (7%). The other methods' errors in the energies were 6% in rev-vdW-DF2 and 6% in RPBE-D3. None of those adsorbates had Zn, so this case counts as unchecked. In 76 adsorptions of molecules on silicon and, less often, its oxide and nitride, mostly weak ones, the mean differences from our values corrected to CCSD(T) were 8% (0.05 eV) for r²SCAN+rVV10, 10% for rev-vdW-DF2, 12% for ωB97M-V, 15% for RPBE-D3 and 17% for HSE06-D3. In 70 random cases, two searches that were at least as thorough as this one differed by over 0.05 eV in five (by up to 1.2 eV, or about 50%), and in a sixth only one of them found a minimum with the molecule whole. So a lower structure is missed in a few per cent or more. In 25 cases, 1.3 to 2 times the area moved the energy by 0.02 eV on average (1%), and 0.19 at most. In 27 cases on nine crystalline faces, a slab half as thick again moved it by 0.01 eV on average (1%) and 0.08 at most, but on rutile TiO₂(110) the thickness moved it by up to 0.3 eV (12%).", "adsorption_energy_eV": {"r²SCAN+rVV10": -0.5, "rev-vdW-DF2": -0.47, "RPBE-D3": -0.52}, "agreement": "The 3 functionals agree on the sign. They span 0.05 eV, or 10% of r²SCAN+rVV10's value.", "log10_of_the_desorption_rate_per_s": {"about": "Only an estimate, which takes the binding energy for the barrier. Its prefactor of 1e16 per second is assumed, and could be off by two or three powers of ten. Each 0.1 eV of error in the energy is about another, and r²SCAN+rVV10 mostly binds too strongly, so the true rate is probably higher, and may lie outside the range. A reaction may come first.", "150 °C": {"r²SCAN+rVV10": 10, "range_over_the_functionals": [10, 10]}, "300 °C": {"r²SCAN+rVV10": 12, "range_over_the_functionals": [11, 12]}}, "in_r²SCAN+rVV10": {"geometry": {"about": "A bond here is a distance within 0.4 Å of the sum of two covalent radii, or 0.3 Å with H.", "binding": "No atom of it is within bonding distance of the surface, and it has no ordinary hydrogen bond.", "pair_that_comes_nearest_to_a_bond_ang": {"adsorbate Zn to surface C": 3.46}, "height_of_its_lowest_Zn_over_the_outermost_C_ang": 3.38, "largest_move_in_the_slab_but_for_H_ang": {"C": 0.02}, "shortest_distance_to_its_periodic_images_ang": 4.46}, "parts_of_the_energy_eV": {"straining_the_slab": 0.0, "straining_the_adsorbate": 0.01, "between_its_periodic_images_without_the_slab": 0.0, "joining_the_two_in_those_shapes": -0.51}, "rVV10's_term_within_the_whole_eV": -0.32, "bader_charges_e": {"net_on_the_adsorbate's_atoms": 0.0}, "dipole_of_the_free_adsorbate_debye": 0.04, "work_function_clean_and_covered_eV": [4.27, 4.32], "other_relaxed_structures": [{"binding": "No atom of it is within bonding distance of the surface, and it has no ordinary hydrogen bond.", "energy_from_the_same_zero_eV": -0.42}], "structure": {"about": "In Å, from the slab's nearest atom, with z along the outward normal.", "cell_ang": [[12.274, 0.0, 0.0], [-6.137, 10.629, 0.0], [0.0, 0.0, 24.0]], "adsorbate": ["Zn -3.06 1.77 3.39", "C -5.95 1.29 3.47", "C -4.89 2.39 3.44", "H -6.97 1.70 3.44", "H -5.86 0.61 2.62", "H -5.88 0.68 4.37", "H -5.00 3.04 4.32", "H -5.06 3.05 2.58", "C -0.17 2.25 3.47", "C -1.23 1.14 3.44", "H -0.25 2.87 4.37", "H 0.84 1.84 3.45", "H -0.26 2.93 2.61", "H -1.07 0.48 2.59", "H -1.12 0.51 4.33"], "nearest_atoms_of_the_slab": ["C 0.00 0.00 0.00", "C -6.14 3.54 -0.01", "C -4.91 0.00 0.00", "C -4.91 4.25 -0.01", "C -1.23 -0.71 0.00", "C -1.23 3.54 0.00", "C -1.23 2.13 -0.01", "C -4.91 1.42 -0.01", "C -6.14 -0.71 0.00", "C 0.00 4.25 0.00", "C -6.14 2.13 -0.01", "C 0.00 1.42 0.00", "C -3.68 3.54 -0.01", "C -2.46 0.00 0.00", "C 1.23 3.54 0.00", "C -3.68 2.13 -0.01", "C -7.37 0.00 0.00", "C -2.46 1.42 -0.01", "C 1.23 2.13 0.00", "C -7.36 1.42 0.00", "C -3.68 -0.71 0.01", "C 1.23 -0.71 0.01", "C -7.36 4.25 0.00", "C -2.46 4.25 0.00", "C -1.23 -2.13 0.01", "C -4.91 5.67 0.00", "C -6.14 -2.13 0.01", "C 0.00 5.67 0.01"]}}, "orbital_levels_from_the_vacuum_eV": {"about": "An empty level within 1.2 eV of the vacuum is left out.", "r²SCAN+rVV10": {"free_adsorbate": {"highest_filled": -5.64}}}, "runs_below": "They are those on the slab with its adsorbate, and any that ran out of memory. The references' had like inputs, and are left out with their warnings. The first steps were stopped after six on purpose, which the DFT code can call a failure.", "run_times": ["run in the DFT code that needed more memory: 34 s on 8 vCPUs (AMD EPYC).", "relaxations with a learned potential, and not DFT (65 atoms): 29 s on one shared H100.", "search for poses with the learned potential PET-MAD-S 1.6.0 and D3 (65 atoms): 1,256 s on 16 vCPUs (AMD EPYC).", "r²SCAN+rVV10 first steps from several poses in the DFT code, 3 runs (65 atoms): 243 to 538 s each on 8 vCPUs (AMD EPYC).", "r²SCAN+rVV10 relaxation, 3 runs (65 atoms): 50 to 60 s each on 8 vCPUs (AMD EPYC).", "r²SCAN+rVV10 single point, 3 runs (65 atoms): 49 to 101 s each on 8 vCPUs (AMD EPYC).", "rev-vdW-DF2 and RPBE single points (65 atoms): 88 s on 8 vCPUs (AMD EPYC)."]}